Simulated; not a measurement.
{"formula": "YAl2N3", "space_group": "Cmc2_1", "property": "dielectric response", "method": {"name": "r²SCAN perturbation theory, at 0 K", "program": "dft", "known_error": "In our tests against measurements, in r²SCAN, electronic permittivities of main-group and closed-shell compounds were typically 4% too high (65 crystals), and static ones under 20 were 4% off (85, mostly measured at room temperature)."}, "notes": ["The indices and the reflectance, at normal incidence, hold well below the gap and above the vibrations, and the polarisability is by Clausius and Mossotti's relation. A single permittivity is a mean over directions, and the single index and the reflectance follow from the mean electronic permittivity. The principal indices are listed lowest first, and the birefringence is their spread.", "Tensors have x along a and y in the plane of a and b, and a Born tensor is that of the atom at its site's listed position, with a row for each direction of the field. An element's sites are numbered in the structure's order.", "The listed frequencies are harmonic, at Γ and transverse, with each degenerate set given once. Stability away from Γ wasn't calculated.", "The static permittivity is for a cell that keeps its shape, so it leaves out any part from a piezoelectric strain.", "The remaining notes are on the crystal's structure and ground state.", "The gap in r²SCAN is typically 20 to 30% too narrow, by our tests."], "values": {"static_permittivity": 12.7, "electronic_permittivity": 5.05, "ionic_permittivity": 7.68, "refractive_index": 2.25, "principal_refractive_indices": [2.237, 2.241, 2.265], "birefringence": 0.028, "reflectance_below_the_gap": 0.148, "electronic_polarisability_Å3_per_formula_unit": 10.2, "static_permittivity_tensor": [[10.9, 0, 0], [0, 10.9, 0], [0, 0, 16.4]], "electronic_permittivity_tensor": [[5.13, 0, 0], [0, 5.01, 0], [0, 0, 5.02]], "born_charges_e": [{"site": "Y", "mean": 3.57, "tensor": [[3.71, 0, 0], [0, 3.43, 0.07], [0, 0.13, 3.55]]}, {"site": "Al", "mean": 2.51, "tensor": [[2.54, -0.16, 0.15], [0.12, 2.48, 0.06], [-0.01, -0.01, 2.52]]}, {"site": "N1", "mean": -2.98, "tensor": [[-2.84, 0, 0], [0, -2.99, -0.04], [0, 0.13, -3.1]]}, {"site": "N2", "mean": -2.81, "tensor": [[-2.97, 0, 0.03], [-0.05, -2.7, 0.07], [0.04, 0.06, -2.75]]}], "infrared_active_frequencies_cm-1": [171, 175, 182, 232, 295, 299, 340, 371, 376, 405, 446, 467, 482, 513, 527, 534, 537, 569, 630, 657, 700, 701, 722, 733, 757], "permittivity_that_each_adds": [0.56, 0.04, 1.6, 0.46, 0.02, 0.4, 0.02, 0.47, 0.05, 0.06, 0.19, 0.62, 0.06, 0.1, 0.11, 0.27, 0.83, 0.13, 0.51, 0.55, 0.01, 0.51, 0.02, 0.0, 0.07], "other_optical_frequencies_cm-1": [151, 322, 373, 430, 511, 637, 699, 743], "highest_polar_longitudinal_frequency_cm-1": 843}, "structure": {"cell": {"a": 10.126, "b": 5.737, "c": 5.126}, "sites": [["Y", "4a", 0, 0.1934, 0], ["Al", "8b", 0.1756, 0.3348, 0.4737], ["N", "4a", 0, 0.2114, 0.5281], ["N", "8b", 0.1942, 0.3622, 0.1092]], "relaxed_in": "r²SCAN", "starting_structure": "a calculated one from the Materials Project"}, "ground_state": {"method": "r²SCAN", "program": "dft", "energy_above_hull_meV_per_atom": 99, "magnetic_order": "none"}, "notes_on_the_results": {"notes": ["Of the 7.68 that the ions add to the mean permittivity, 1.60 comes from the vibration at 182 cm⁻¹ (kinetic energy 58% Y, 22% N and 20% Al), 0.83 from that at 537 cm⁻¹ (79% N and 21% Al) and 0.62 from that at 467 cm⁻¹ (91% N). The lowest vibration that adds 0.1 or more is at 171 cm⁻¹ (69% Y, 18% Al and 13% N), and adds 0.56. The polar vibrations' mean frequency, weighted by what each adds and taken over inverse squares, is 278 cm⁻¹.", "The lowest optical vibration's kinetic energy is 84% Y and 10% N, and the highest one's 87% N and 12% Al."]}, "run_times": {"this_property": ["r²SCAN DFPT Γ-point phonons, permittivity and Born charges with their ground state (12 atoms, 96 k-points, further k-points of its own for the field's response): 20 s on 16 vCPUs (AMD EPYC)."]}}